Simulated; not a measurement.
{"formula": "Sr2AgSn", "space_group": "Fm-3m", "property": "optical response and colour of a metal", "method": {"name": "r²SCAN", "program": "dft", "known_error": "In our tests on 21 metals, its reflectance near 633 nm missed the measured one by 4 percentage points in the median, but by 19 to 28 in copper, TiN and AuAl₂, and in an earlier test by 38 in VN."}, "notes": ["The spectrum is that of independent particles, without local fields or spin–orbit coupling. The free electrons' damping isn't calculated, but taken as 0.1 eV. The transitions between bands are smeared by 0.1 eV, and their lifetimes, which would smooth peaks and dips, are left out.", "A reflectance is a flat surface's at normal incidence, and the colour is that of its mirror reflection in daylight. They and ε are means over polarisations. The film is free-standing and has that mean ε, and the sunlight is AM1.5G. The sphere is far smaller than the wavelength, and a value for a range is a mean over photon energy. The dip is the lowest clear local minimum from 390 to 750 nm, and its place is only rough.", "r²SCAN puts the filled d bands of Ag too high, so any transitions from them begin too low, in a true metal by some tenths of an eV.", "The lowest plasmon is taken as the first energy at which ε₁ rises through zero with an ε₂ under 2, or under 5 if that zero is sharp. The strongest peak of energy loss can lie far higher."], "structure": {"cell": {"a": 7.944}, "sites": [["Sr", "8c", 0.25, 0.25, 0.25], ["Ag", "4a", 0, 0, 0], ["Sn", "4b", 0.5, 0.5, 0.5]], "relaxed_in": "r²SCAN", "starting_structure": "a calculated one from the Alexandria database"}, "values": {"unscreened_plasma_energy_of_free_electrons_eV": 3.59, "lowest_plasmon_eV": 7.5, "interband_onset_eV": null, "reflectance_percent": {"450 nm": 58, "550 nm": 42, "633 nm": 51, "650 nm": 52}, "permittivity_at_633_nm": {"ε1": -1.6, "ε2": 14}, "dip_in_reflectance": {"wavelength_nm": 560, "reflectance_percent": 42}, "interband_ε2": {"0.5 eV": 22, "0.75 eV": 20, "1 eV": 8.0, "1.25 eV": 8.9, "1.5 eV": 13, "2 eV": 13, "3 eV": 8.4, "5 eV": 4.3}, "plasmonic_quality_−ε1/ε2_at_633_nm": 0.11, "colour_CIELAB": {"L*": 73, "a*": 8, "b*": -12, "C*": 14}, "sunlight_absorbed_by_an_opaque_piece_percent": 50, "daylight_through_a_10_nm_film_percent": 33, "absorption_of_a_small_sphere_in_water_um2_per_um3": {"400 to 700 nm": 19, "700 to 1350 nm": 7.8}, "mean_interband_ε2_from_800_to_2500_nm": 15}, "ground_state": {"method": "r²SCAN", "program": "dft", "energy_above_hull_meV_per_atom": 65, "magnetic_order": "none"}, "notes_on_the_results": {"notes": ["The mean ε₁ first rises through zero at 1.07 eV, but with an ε₂ of 9.2 that is too damped to count as a plasmon. The lowest zero that is sharp, or has little loss, is the plasmon at 7.50 eV.", "Up to 8 eV, the mean ε₂ of the transitions between bands has 5 peaks, of which the lowest in energy and the most prominent are 36 at 0.6 eV, 22 at 1.7 eV, 18 at 2.6 eV and 5.4 at 5.3 eV. It is already over 1 at 0.3 eV, the lowest energy that is looked at, so no onset is given. A clear window, in which it stays under 1 just above the plasmon, is looked for only where the plasmon lies under 5 eV.", "Between 0.5 and 5 eV, a small sphere of it in water absorbs with its most prominent peak at 3.87 eV, where its cross-section for each volume is 103 μm² per μm³ and ε is −2.3 + 3.6i. The sphere's plasmon needs ε₁ near −3.5 and a small ε₂."]}, "run_times": {"this_property": ["r²SCAN single point with independent-particle optics (4 atoms, 8×8×8 k-mesh, 72 bands, k·p interpolation between the k-points): 21 s on 4 vCPUs (AMD EPYC)."]}}